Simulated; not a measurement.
{"formula": "CdGa4As4S", "space_group": "R3m", "property": "point defect", "of": {"defect": "Fe on Ga's site", "site": ["Ga", "3a", 0, 0, 0.5984]}, "method": {"name": "r²SCAN supercell at one k-point, searched from several starting structures in PBEsol, corrected for its size, and set against HSE06's band edges", "program": "VASP 6.6.1, with our DFT code for the band edges and the permittivity, and pydefect 0.10.1 for the correction", "known_error": "Twenty-nine levels of Ti to Cu, nearly all in tetrahedral semiconductors, were 0.2 eV from measured ones on average, but both in gaps of over 3.5 eV were 0.8 too high; formation energies were 0.5 eV off for Schottky and Frenkel pairs, nearly all in halides, and a like calculation of neutral oxygen vacancies was 0.8 eV off."}, "notes": ["Where Fe has a partly filled d or f shell, its levels are less sure, since r²SCAN misplaces such a shell.", "Only the nearest neighbours are listed, so longer bonds may be left out."], "values": {"host_band_gap_eV": 1.24, "stable_charges": [0, -1], "transition_levels": [{"charges": "0/-1", "above_valence_band_eV": 0.52, "below_conduction_band_eV": 0.72}], "formation_energy_with_fermi_level_at_valence_band_top_eV": {"+1": 1.73, "0": 0.74, "-1": 1.26, "-2": 2.87}, "formation_energy_with_fermi_level_in_mid_gap_eV": 0.64, "growth_for_these_energies": {"favours_the_defect": "most", "chemical_potentials_from_elements_at_0_K_eV": {"Fe": 0.0, "Ga": -0.7}, "in_equilibrium_with": ["the phases into which the crystal would decompose, in its place", "solid CdS from the Materials Project", "solid FeAs from the Materials Project"]}, "unpaired_electrons": {"0": 5, "-1": 4}, "capture_of_a_carrier": {"charge_before": 0, "captures": "electron", "zero_phonon_line_eV": 0.72, "relaxation_energy_eV": 0.16, "mean_phonon_energy_meV": 29, "huang_rhys_factor": 5.5, "classical_barrier_to_nonradiative_capture_eV": 0.49, "emission_peak_if_radiative_eV": 0.56, "emission_width_at_300_K_eV": 0.22}}, "structure": {"cell": {"a": 4.02, "c": 49.762}, "sites": [["Cd", "3a", 0, 0, 0], ["Ga", "3a", 0, 0, 0.1997], ["Ga", "3a", 0, 0, 0.4016], ["Ga", "3a", 0, 0, 0.5984], ["Ga", "3a", 0, 0, 0.8006], ["As", "3a", 0, 0, 0.0521], ["As", "3a", 0, 0, 0.2492], ["As", "3a", 0, 0, 0.4512], ["As", "3a", 0, 0, 0.8502], ["S", "3a", 0, 0, 0.6447]], "relaxed_in": "r²SCAN", "starting_structure": "a calculated one from the Materials Project"}, "ground_state": {"method": "r²SCAN", "program": "our DFT code", "energy_above_hull_meV_per_atom": 7, "magnetic_order": "none"}, "notes_on_the_results": {"notes": ["Charges from +1 to −3 were calculated, in a supercell of 70 atoms whose images lie 10.6 Å apart. There, at one mean-value k-point, away from Γ, VASP relaxed 26 defect structures with PBEsol, and then, with r²SCAN, the best at each charge that the defect held. A relaxation stops, often at its first step in the second functional, once it is predicted to gain under 4 meV more in the first or 8 meV in the second, and that gain is counted. One that runs out of steps may have up to 50 meV left. The size correction (after Kumagai and Oba) uses a static permittivity of 12.7 to 13.0 by axis. Of three sites it is on the one that is lowest at a charge of −1, by 0.17 and 0.43 eV in PBEsol. Its other charges were started only there, and on another site its levels may differ. Of the four sites that Ga has, only three were calculated.", "Aligned by the mean electrostatic potential, HSE06's valence-band top lies 0.17 eV below r²SCAN's, and its conduction-band bottom 0.22 eV above r²SCAN's, whose gap is 0.85 eV with the supercell's settings. Unless it is said below, a deep level stays put while those edges move, so its depth changes by that edge's shift.", "At a charge of −1, with four unpaired electrons and 92% of the atoms' spin on one Fe, it has 1 S at 2.26 Å and 3 As at 2.43 Å, where Ga had 1 S at 2.30 Å and 3 As at 2.45 Å. At a charge of 0, with five unpaired electrons and 83% of the atoms' spin on one Fe, it has 1 S at 2.24 Å and 3 As at 2.44 Å, where Ga had 1 S at 2.30 Å and 3 As at 2.45 Å.", "These energies put the crystal 7 meV per atom above its competing phases of other formulas, which is within the functional's error, so it is taken as level with them, which narrows the chemical potentials' range or fixes them.", "At a charge of 0 the defect can capture an electron from the conduction-band bottom, which frees 0.72 eV. The atoms then move, by 1.4 amu^½ Å in mass-weighted distance, and give 0.16 eV to phonons, so the emission peaks at 0.56 eV. Of that relaxation, 0.04 eV is the correction for the cell's size, mostly for the ions' polarisation beyond it. The motion and its forces are only those within the cell. By the forces that set off that motion, the phonons' mean energy is 29 meV, and so the Huang–Rhys factor is 5.5. That makes the band 0.16 eV wide at half its height in the cold, and 0.22 eV at 300 K. The two states' parabolas cross 0.49 eV up, which is the classical barrier to capture without light. Any error in HSE06's gap passes into these energies. Stiff modes rule the phonons' mean energy, so the Huang–Rhys factor is a lower bound. This isn't the light of a transition within Fe's own d or f shells, which wasn't calculated. In our tests in GaN, this method's emission peaks were 0.15 to 0.9 eV too low.", "The remaining notes are on the crystal's structure and ground state.", "At its size, the gap in r²SCAN is typically 20 to 40% too narrow, by our tests, and can be under half the real one."]}, "run_times": {"this_property": ["Our DFT code, r²SCAN single point (10 atoms, 49 k-points): 11 s on 4 vCPUs (AMD EPYC).", "Our DFT code, HSE06 single point (10 atoms, 100 k-points): 47 min on 16 vCPUs (AMD EPYC).", "Our DFT code, r²SCAN single point with band energies (10 atoms, 100 k-points, bands at 4 k-points): 13 s on 4 vCPUs (AMD EPYC).", "Our DFT code, r²SCAN DFPT Γ-point phonons, permittivity and Born charges with their ground state (10 atoms, 121 k-points, 484-point k-mesh for the density and further k-points of its own for the field's response): 3.7 min on 16 vCPUs (AMD EPYC).", "pydefect, finite-size charge corrections, 29 runs: 2 to 3 s each on 4 vCPUs, summing to 59 s.", "Its runs, timed or not, include those on the perfect crystal, and any on an element, but not those behind its hull of competing phases."]}}